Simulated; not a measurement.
{"formula": "FePd6In", "space_group": "P4/mmm", "property": "magnetocrystalline anisotropy and orbital moments", "method": {"name": "r²SCAN with spin–orbit coupling, in the projected form, by second variation, summed by tetrahedra", "program": "dft", "known_error": "On 20 ferromagnetic metals in our tests, given their measured structures and orders, it had the measured easy direction for 16 and the anisotropy constant within a factor of two for 10, but another order can reverse its sign. r²SCAN has no unique form for spins that can tilt. On 60 random magnets with small cells, in the DFT code but with smearing, older PAW data and coarser k-meshes, the spin–orbit part in its multicollinear form, which we trust less, differed from the projected form's by a median of 21%, and had the other sign for 6. In the projected form, second variation came within 10% of self-consistent runs for 56 of the 58 of those that had both."}, "notes": ["The anisotropy is for 0 K, and includes the dipolar energy. We haven't tested the orbital moments against measurements.", "An element's sites are numbered as they come in the structure.", "The remaining notes are on the crystal's structure and ground state.", "r²SCAN puts the magnetic metals Cr, Fe and Co too low in energy beside many of their compounds, so one that has been made can seem unstable, most of all where that element is among its competing phases.", "r²SCAN can give a metal moments that are too large, or that the real one lacks, and can choose the wrong order."], "structure": {"cell": {"a": 3.943, "c": 7.812}, "sites": [["Fe", "1a", 0, 0, 0], ["Pd", "1c", 0.5, 0.5, 0], ["Pd", "1d", 0.5, 0.5, 0.5], ["Pd", "4i", 0, 0.5, 0.238], ["In", "1b", 0, 0, 0.5]], "relaxed_in": "r²SCAN", "starting_structure": "a calculated one from the Alexandria database"}, "values": {"anisotropy_constant_MJ_per_m3": -0.3, "anisotropy_energy_meV_per_magnetic_atom": -0.23, "easy_plane_at_right_angles_to": "c", "direction_is_clear_of_the_k_point_error": true, "field_that_turns_it_out_of_the_plane_T": 1.7, "spin_magnetisation_T": 0.44, "orbital_moments_μB": {"spins along c": {"Fe": 0.056, "Pd1": 0.03, "Pd2": 0.001, "Pd3": 0.024}, "spins along a": {"Fe": 0.059, "Pd1": 0.03, "Pd2": 0.009, "Pd3": 0.023}}}, "ground_state": {"method": "r²SCAN", "program": "dft", "energy_above_hull_meV_per_atom": 17, "magnetic_order": "ferromagnetic"}, "notes_on_the_results": {"notes": ["Spin–orbit coupling is added to the collinear state by second variation. In r²SCAN the spin moments within atomic spheres are Fe 3.58, Pd1 0.30, Pd2 0.08, Pd3 0.22 μB.", "The spins lie in the plane at right angles to c. Along c they cost 0.226 meV per magnetic atom more, so K = −0.298 MJ/m³, to within about 0.041 from the k-points and how they are summed.", "In meV per magnetic atom, the energy along a less that along c is made of −0.117 from spin–orbit coupling in second variation with smearing, −0.062 from removing the smearing and −0.047 from the dipolar fields between the atoms (without a sample's shape). Half the change in each element's spin–orbit energy is Fe −0.048, Pd −0.067, In −0.001. That splits what two elements cause together equally between them, and would add up to the first part if second order were exact. The shares leave out what removing the smearing adds, so they are at best a rough guide to which element causes the anisotropy.", "Orbital moments are means over a site's atoms, projected on orthogonalised (Löwdin) atomic orbitals, in second variation, and positive where parallel to the atom's spin.", "As a magnet it has no easy axis, and so no magnetic hardness.", "The dipolar part is summed over the spin density of the run without spin–orbit coupling. It leaves out each atom's field on itself, taking an atom to be all the points that lie nearest to it.", "In its projected form, r²SCAN sees the spin density only along the direction that is being tested, so a tilt of the spins away from that direction has no exchange field.", "The finest k-mesh has 3,456 points. The directions' energies are summed on it by tetrahedra, which have no smearing but converge more slowly with the k-mesh. The density, the spin and orbital moments and the elements' shares have a Gaussian smearing of 0.1 eV. The PAW data and the cutoff, of 561 eV, are the defaults of the DFT code."]}, "run_times": {"this_property": ["r²SCAN single point (8 atoms, 432 k-points, spin-polarised): 22 s on 4 vCPUs (Intel Xeon).", "NumPy and SciPy, dipolar sum over the spin density: 3 s on 4 vCPUs (Intel Xeon).", "r²SCAN single point with force-theorem magnetic anisotropy, continued from the converged state (8 atoms, 432 k-points, 3,456-point k-mesh for the non-self-consistent bands, spin-polarised): 3.2 min on 4 vCPUs (Intel Xeon).", "Together these used 14 vCPU-minutes."]}}